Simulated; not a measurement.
{"formula": "Ba2Au3Zn5", "space_group": "Ibam", "property": "Bader charges", "method": {"name": "r²SCAN, with Bader's analysis of the density", "program": "our DFT code", "known_error": "In our tests on over 100 crystals, our DFT code's and VASP's mean charges of an element differed by 0.01 e in the median, and by about 0.3 e at most, in perchlorates, where our DFT code's match a calculation with all the electrons."}, "notes": ["Sites are numbered by element in the order of the structure's list, and are given only where an element's atoms differ by 0.05 e or more.", "A Bader charge is not an oxidation state: in a salt it's usually smaller, and in an alloy it also counts how the atoms share the space.", "Our own script averages the atoms' charges, and gives any maximum of the density on a bond between two like atoms of a non-metal or metalloid to those atoms.", "Electrons between the atoms, as in an electride, count as an atom's unless the density has a maximum there.", "The values leave out spin–orbit coupling."], "structure": {"cell": {"a": 10.451, "b": 12.804, "c": 6.706}, "sites": [["Ba", "8j", 0.2369, 0.1248, 0], ["Au", "4a", 0, 0, 0.25], ["Au", "8j", 0.1367, 0.3816, 0], ["Zn", "4b", 0.5, 0, 0.25], ["Zn", "8g", 0, 0.2688, 0.25], ["Zn", "8j", 0.1089, 0.8645, 0]], "relaxed_in": "r²SCAN", "starting_structure": "a calculated one from the Alexandria database"}, "values": {"mean_charges_e": {"Ba": 1.31, "Au": -1.01, "Zn": 0.08}, "charges_of_unlike_sites_e": {"Au1": -0.87, "Au2": -1.09, "Zn1": 0.26, "Zn2": 0.03, "Zn3": 0.05}, "mean_basin_volumes_Å3": {"Ba": 25.8, "Au": 28.0, "Zn": 17.7}}, "ground_state": {"method": "r²SCAN", "program": "our DFT code", "energy_above_hull_meV_per_atom": 31, "magnetic_order": "none"}, "run_times": {"this_property": ["Our DFT code, r²SCAN single point with Bader charges (20 atoms, 256 k-points): 56 s on 16 vCPUs (Intel Xeon)."]}}